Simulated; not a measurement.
{"formula": "C14H18N3OP", "space_group": "Cmc2_1", "property": "relaxed structure and formation energy", "method": {"name": "r²SCAN+rVV10", "program": "dft", "known_error": "On molecular and organic crystals with hydrogen in our tests, none with a Hubbard U, it put 14 formation energies 0.1 eV per atom below their measured enthalpies, and made volumes 5% too small, on average. Its competing phases and elements may have used any of our builds. Put on one zero, their energies agreed within 0.13 meV per atom in nine of ten, but about one magnetic run in fifty ended in another state."}, "notes": ["The hull is built from a list of measured and predicted phases of these elements, in the same method. Most of those were relaxed by a learned potential and then loosely by DFT, which in a few left the potential's cell as it was.", "The formation energy leaves out zero-point energy, which matters with so much hydrogen, and in our tests those of compounds rich in N–H bonds lay 0.06 to 0.19 eV per atom below their measured enthalpies.", "The cohesive energy is relative to free atoms, and not to free molecules.", "An organic compound can lie far above the hull and still keep, since its bonds change only over high barriers.", "The groups are judged by their atoms' distances, and leave out bonds to metals.", "A label such as C1 counts that element's sites, in the structure's order.", "The formation energy is relative to graphite, H₂ molecules, black P (measured enthalpies usually start from red P or else from white P, which lies higher), O₂ molecules and N₂ molecules.", "Our list of phases has no other structure of this formula, so none was compared.", "In a crystal of molecules, the gap in r²SCAN+rVV10 was typically 35 to 45% narrower than by G₀W₀ in our tests."], "values": {"formation_energy_eV_per_atom": -0.173, "energy_above_hull_meV_per_atom": 137, "cohesive_energy_eV_per_atom": 4.79, "band_gap_eV": 3.51, "gap_is_direct": false, "least_direct_gap_eV": 3.55, "density_g_per_cm3": 1.39, "volume_Å3_per_atom": 8.86, "magnetic_order": "none", "covalent_groups_of_non_metals_per_formula_unit": {"C14H18N3OP": 1}, "dimensions_of_bonding": 0, "is_polar": true, "nearest_neighbours_Å": {"H–N": 1.02, "C–H": 1.08, "C–C": 1.39, "C–N": 1.4, "P–O": 1.49}, "neighbours": {"C1 and C2": "3 H at 1.09 to 1.10 Å and 1 N at 1.45 Å", "C3, C5, C6, C7 and C8": "1 H at 1.08 Å and 2 C at 1.39 to 1.40 Å (C–C–C 119 to 121°)", "C4": "2 C at 1.40 Å and 1 N at 1.40 Å", "H1, H2, H3, H4, H6, H7, H8, H9 and H10": "1 C at 1.08 to 1.10 Å", "H5": "1 N at 1.02 Å, facing 1 O at 1.95 Å (N–H···O 160°)", "P": "1 O at 1.49 Å and 3 N (1 at 1.64 and 2 at 1.66 Å)", "O": "1 P at 1.49 Å", "N1": "2 C at 1.45 Å (115° apart) and 1 P at 1.64 Å", "N2": "1 H at 1.02 Å, 1 C at 1.40 Å and 1 P at 1.66 Å (C–N–P 124°)"}, "lowest_mixture_of_other_formulas": [{"formula": "CH4", "space_group": "I-43m", "share_of_atoms": 0.405, "formation_energy_eV_per_atom": -0.258, "structure_is_from": "the Materials Project"}, {"formula": "C", "share_of_atoms": 0.297}, {"formula": "NH4PO2N2H4", "space_group": "P2_1/c", "share_of_atoms": 0.189, "formation_energy_eV_per_atom": -0.828, "structure_is_from": "the Materials Project"}, {"formula": "P3N9H12", "space_group": "P2_1/c", "share_of_atoms": 0.108, "formation_energy_eV_per_atom": -0.457, "structure_is_from": "the Materials Project"}], "energy_above_that_mixture_meV_per_atom": 137}, "structure": {"cell": {"a": 15.284, "b": 10.666, "c": 8.041}, "sites": [["C", "4a", 0, 0.1215, 0], ["C", "4a", 0, 0.2242, 0.273], ["C", "8b", 0.1565, 0.163, 0.6232], ["C", "8b", 0.1688, 0.4155, 0.0999], ["C", "8b", 0.1853, 0.0575, 0.7094], ["C", "8b", 0.1973, 0.3088, 0.0144], ["C", "8b", 0.2159, 0.2288, 0.5255], ["C", "8b", 0.2286, 0.4821, 0.1972], ["H", "4a", 0, 0.142, 0.8674], ["H", "4a", 0, 0.316, 0.3331], ["H", "8b", 0.0583, 0.0661, 0.03], ["H", "8b", 0.0584, 0.1736, 0.3143], ["H", "8b", 0.0672, 0.47, 0.671], ["H", "8b", 0.0894, 0.1949, 0.634], ["H", "8b", 0.141, 0.0049, 0.7882], ["H", "8b", 0.153, 0.2566, 0.9354], ["H", "8b", 0.1953, 0.3111, 0.4564], ["H", "8b", 0.2073, 0.4348, 0.7629], ["P", "4a", 0, 0.378, 0.0102], ["O", "4a", 0, 0.3668, 0.8254], ["N", "4a", 0, 0.2379, 0.0933], ["N", "8b", 0.0826, 0.4598, 0.0896]], "relaxed_in": "r²SCAN+rVV10", "before_relaxation": {"source": "a measured one from the Crystallography Open Database", "space_group": "Cmc2_1", "cell": {"a": 15.501, "b": 10.857, "c": 8.158}, "sites": [["C", "4a", 0, 0.1263, 0], ["C", "4a", 0, 0.2227, 0.2733], ["C", "8b", 0.1599, 0.1607, 0.6237], ["C", "8b", 0.1678, 0.415, 0.1051], ["C", "8b", 0.188, 0.0574, 0.7094], ["C", "8b", 0.1961, 0.3109, 0.0189], ["C", "8b", 0.2179, 0.2254, 0.5284], ["C", "8b", 0.2264, 0.4804, 0.1995], ["H", "4a", 0, 0.151, 0.8829], ["H", "4a", 0, 0.292, 0.3309], ["H", "8b", 0.0525, 0.0753, 0.0329], ["H", "8b", 0.0531, 0.181, 0.3029], ["H", "8b", 0.0696, 0.4706, 0.6402], ["H", "8b", 0.1014, 0.1864, 0.6307], ["H", "8b", 0.1485, 0.0125, 0.7752], ["H", "8b", 0.1566, 0.2651, 0.9539], ["H", "8b", 0.1989, 0.2954, 0.4687], ["H", "8b", 0.208, 0.4485, 0.7577], ["P", "4a", 0, 0.3782, 0.0182], ["O", "4a", 0, 0.3698, 0.836], ["N", "4a", 0, 0.2391, 0.0964], ["N", "8b", 0.081, 0.4565, 0.0985]]}}, "measured": ["Measured at 100 K: a = 15.501 Å, b = 10.857 Å and c = 8.158 Å (Pourayoubi et al., Acta Crystallographica E, 2011; COD 2232710). The relaxed volume is 4.5% smaller. In the measured cell, the relaxed fractional coordinates put every atom but H within 0.07 Å of its measured place, and every H within 0.29 Å. A measured place of H is often rough, above all where it was found with X-rays, which hardly see H and put it too near the atom that it is bonded to."], "notes_on_the_results": {"notes": ["DFT reaches this structure both by itself and after a learned potential has taken the relaxation's first steps. No distortion of lower symmetry was looked for, except any that an order of spins or orbitals brings, so the crystal may be unstable against one.", "The strongest bonds, judged by their lengths, form separate C₁₄H₁₈PON₃ groups, and the shortest contact between those is H–O at 1.95 Å. Between atoms other than H it is O–N at 2.93 Å.", "No moments survive from a start with parallel spins.", "The band gap is indirect, from a point near k = (0, 0.38, 0) to the zone-boundary point k = (1, 0, 0). The least direct gap lies at the zone-boundary point k = (1, 0, 0). Here k is in the reciprocal axes of the conventional cell."]}, "run_times": {"relaxation_and_ground_state": ["The learned potential PET-MAD, first guess at the structure, which DFT may not use (74 atoms): 25 s on 4 vCPUs (Intel Xeon).", "r²SCAN+rVV10 single point, 2 runs (74 atoms, 16 k-points, spin-polarised): 17 to 19 s each on 16 vCPUs.", "r²SCAN+rVV10 relaxation, 3 runs (74 atoms): from 24 s (72 k-points, 2 steps) to 45 s (16 k-points, 12 steps) on 16 vCPUs (Intel Xeon), summing to 1.8 min.", "r²SCAN+rVV10 single point with band energies, 3 runs (74 atoms, 16 k-points): from 21 s (bands at 10 k-points) to 58 s (bands at 59 k-points) on 16 vCPUs (Intel Xeon), summing to 2.1 min.", "Together these used 73 vCPU-minutes."]}}